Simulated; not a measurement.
{"material": "amorphous SiO₂/largely crystalline HfO₂ with an oxide layer of 50% Ce and 50% Sn", "family": "dipole layers between amorphous silica and largely crystalline hafnia", "design": {"dopant": "Sn", "codopant": "Ce", "share": 50}, "added_cations_1e14_per_cm2": {"Ce": 3.63, "Sn": 3.63}, "method": "Learned potentials made this structure. NEP89 quenched the two films, and PET-MAD relaxed them, and then, with every mass set to 25 u, melted the middle of the stack at 5000 K, held it at 3200 K for 4.5 ps, cooled it to 1400 K in 9 ps and then to 100 K, and relaxed it. r²SCAN at 500 eV (PAW, Γ point, dipole correction) then relaxed it for up to 12 steps, towards 0.12 eV/Å. Atoms tagged 0 stayed where the potentials put them, and those tagged 2 moved as one body. The undoped stacks' and crystalline oxides' values were calculated beforehand in the DFT code, with the same PAW files. A threshold shift is the vacuum step of a blank, which is the same stack with a layer of HfO₂, less this stack's.", "check_against_measurements": "This method missed its check: for six elements, differences between mean shifts were 0.32 V off, where 0.25 was allowed and predicting no change gives 0.44. That supports a large change's direction, and not its size. The other quantities are unchecked. No measured shift was compared for Ce. No measured shift was compared for Sn.", "limits": "There is no silicon channel, gate metal or fixed charge, and the layer was put at the interface by hand. The potentials have no explicit long-range electrostatics. PET-MAD's energies favour large dipoles more than r²SCAN's do, so it probably exaggerates differences between layers. The slab's free faces can set its gap. The melt's height is fixed by an assumed volume for each oxide, which the added thickness mostly repeats.", "note": "This is one small glass. Its step scatters from glass to glass by 0.6 to 1.2 V, depending on the layer, so only the mean of many is a prediction. A state's shares are as the DFT code divides it among the atoms, and another division would give other shares.", "zero_of_the_shifts": "The blank only adds HfO₂ to HfO₂, which should shift nothing, yet its vacuum step lies 0.26 ± 0.05 V from that of the stack with no layer, for an unknown cause. So the zero of these shifts is unsure by about that much, and those from the blank were mostly more negative than the measured ones.", "threshold_shift_of_all_cells_V": {"mean": -0.331, "standard_error": 0.055, "cells": 119, "mean_from_the_stack_with_no_layer": -0.073}, "r2SCAN": {"vacuum_step_hafnia_less_silica_eV": -0.714, "slab_gap_eV": 0.565, "highest_filled_state_shares": {"O": 0.95, "Si": 0.0, "Hf": 0.05, "Sn": 0.0, "Ce": 0.0}, "lowest_empty_state_shares": {"O": 0.03, "Si": 0.0, "Hf": 0.0, "Sn": 0.0, "Ce": 0.96}, "threshold_shift_V": -0.577, "largest_force_left_eV_per_angstrom": 0.083, "dopants": {"Ce": {"effective_coordination_number": 3.9, "oxygen_bond_angstrom": 2.148, "share_of_its_oxygens_on_Si": 0.44, "share_of_its_oxygens_on_Hf": 0.44}, "Sn": {"effective_coordination_number": 4.65, "oxygen_bond_angstrom": 2.005, "share_of_its_oxygens_on_Si": 0.31, "share_of_its_oxygens_on_Hf": 0.44}}, "Si_O_Si_bridges": 42, "oxygens_on_one_Si": 12, "O_O_bonds": 0}, "structure_from_the_learned_potentials": {"cell_angstrom": [10.5, 10.5, 30.0], "elements": "O Si O Si O O O Si Si Si Si O O O O O O O Si O O O O O O O O Si Si O O O Si Si Si Si O O O O O Si O Si Si O O Si O O O Si Si Si O O Si O O O O O O O O O O Si Si O O Si O O O Hf Hf O O O O Hf Hf O O Hf O O O Hf Hf O Hf O O O O O O Hf Hf Hf O Hf Hf O O O O O O O O O Hf Hf Hf O O O O Hf Hf O O O Hf O O Hf O Hf Hf O Hf O O O O Hf O O O O O Sn O O O O Sn O O O O Ce Sn Ce O O O Sn O Ce O Ce O O", "tags": "000111001000100001110011001000101100001100001110000111111100111110111110122111221122221221111121112222111211111111122221222222111121212122122222111111111111111111111111", "positions_angstrom": [[5.39, 8.342, 6.015], [2.246, 3.444, 6.099], [2.34, 6.485, 8.083], [2.05, 8.91, 11.83], [8.963, 5.499, 10.705], [5.574, 9.737, 13.983], [1.194, 2.421, 5.381], [0.856, 8.887, 6.597], [7.539, 4.882, 10.207], [4.861, 2.137, 6.714], [2.404, 6.354, 6.454], [0.125, 1.775, 7.706], [7.687, 0.136, 10.394], [1.341, 10.381, 6.16], [5.27, 7.155, 8.331], [6.27, 3.005, 6.725], [5.158, 4.375, 8.574], [3.134, 3.776, 10.114], [0.807, 1.369, 11.484], [6.69, 7.663, 12.712], [3.773, 2.955, 5.806], [7.704, 4.504, 8.609], [8.138, 9.764, 12.784], [3.139, 3.112, 17.434], [3.962, 6.274, 6.085], [1.108, 8.76, 8.195], [2.293, 8.133, 10.398], [6.443, 4.4, 7.578], [5.823, 9.786, 6.629], [7.312, 9.922, 6.04], [7.556, 8.19, 9.286], [1.628, 7.661, 5.859], [5.59, 6.996, 11.615], [6.171, 2.791, 11.866], [0.986, 2.712, 8.686], [5.941, 8.342, 9.186], [6.418, 5.698, 6.586], [5.719, 9.681, 8.257], [3.419, 8.984, 12.688], [1.466, 10.419, 11.719], [4.353, 1.982, 8.265], [0.433, 1.247, 6.203], [5.031, 0.62, 6.155], [8.786, 10.09, 6.593], [8.141, 0.619, 11.846], [5.296, 8.297, 10.653], [0.962, 8.042, 12.673], [1.553, 7.498, 9.097], [9.752, 8.802, 6.33], [9.444, 0.815, 5.741], [1.853, 4.984, 5.764], [4.052, 9.066, 14.179], [0.017, 5.194, 10.272], [6.944, 9.008, 13.61], [9.627, 1.336, 11.838], [1.276, 2.568, 12.456], [8.914, 9.677, 15.87], [5.278, 2.416, 10.559], [0.121, 3.906, 9.334], [8.699, 10.322, 8.208], [9.667, 8.943, 10.54], [6.472, 5.98, 10.681], [4.259, 7.635, 14.862], [0.309, 6.603, 9.564], [1.221, 1.711, 9.945], [2.088, 3.343, 7.698], [0.714, 5.2, 11.726], [8.503, 9.495, 9.573], [4.43, 3.145, 9.39], [7.412, 3.593, 11.156], [6.874, 1.434, 12.421], [5.295, 6.881, 6.729], [7.905, 8.573, 14.914], [7.766, 0.556, 24.614], [7.437, 9.306, 22.801], [5.206, 5.794, 20.36], [7.706, 2.378, 15.586], [1.188, 7.346, 20.94], [10.206, 0.56, 24.564], [4.909, 9.312, 22.605], [1.358, 5.638, 18.938], [2.184, 3.718, 19.041], [1.075, 4.055, 23.09], [2.515, 4.054, 24.616], [4.956, 7.56, 24.563], [8.911, 5.806, 24.19], [3.006, 4.49, 14.166], [7.765, 4.055, 24.619], [2.188, 2.305, 22.802], [10.027, 2.354, 20.48], [7.854, 7.552, 18.417], [3.795, 4.294, 20.153], [7.453, 3.812, 18.945], [6.734, 5.749, 19.022], [2.516, 0.554, 24.616], [0.74, 2.25, 18.899], [8.348, 1.765, 19.457], [5.02, 10.422, 18.51], [7.438, 2.307, 22.803], [3.66, 5.805, 24.191], [3.661, 9.304, 24.19], [6.325, 4.057, 23.091], [5.129, 3.566, 12.824], [10.401, 5.786, 20.477], [7.072, 0.404, 18.559], [2.188, 9.306, 22.802], [4.15, 7.013, 19.014], [3.064, 9.326, 20.035], [5.549, 2.695, 15.449], [0.954, 3.919, 20.952], [0.642, 0.661, 20.949], [6.239, 4.013, 20.928], [7.841, 3.717, 17.054], [9.143, 7.061, 19.781], [4.864, 2.445, 20.53], [1.074, 0.556, 23.091], [8.911, 2.306, 24.192], [10.206, 4.061, 24.56], [10.16, 2.313, 22.606], [0.961, 9.129, 18.451], [7.766, 7.555, 24.616], [1.075, 7.556, 23.088], [8.911, 9.305, 24.19], [2.515, 7.554, 24.614], [10.159, 9.315, 22.604], [10.159, 5.814, 22.605], [5.086, 9.332, 20.357], [3.16, 1.779, 19.81], [9.092, 4.204, 20.037], [2.131, 7.628, 19.189], [2.188, 5.804, 22.802], [1.778, 0.343, 19.348], [6.325, 7.556, 23.09], [5.891, 0.628, 20.918], [6.324, 0.555, 23.09], [5.878, 2.454, 18.79], [7.438, 5.805, 22.804], [10.206, 7.561, 24.561], [5.832, 7.557, 21.046], [3.66, 2.305, 24.192], [4.91, 2.311, 22.608], [4.955, 4.06, 24.563], [4.956, 0.557, 24.562], [4.909, 5.814, 22.606], [9.136, 6.149, 13.868], [4.902, 4.433, 14.8], [8.445, 9.521, 17.429], [7.795, 3.301, 13.811], [4.486, 5.153, 16.608], [10.433, 9.164, 15.566], [7.811, 6.432, 15.449], [2.281, 0.556, 17.354], [6.945, 9.089, 19.422], [6.408, 5.627, 14.434], [6.41, 7.435, 16.85], [2.922, 4.439, 12.161], [4.475, 7.058, 16.791], [4.373, 1.513, 16.998], [3.16, 10.028, 15.141], [8.692, 0.617, 15.238], [2.608, 7.766, 17.078], [1.67, 9.42, 16.44], [4.292, 6.238, 12.113], [9.788, 3.717, 13.461], [6.648, 0.954, 16.739], [9.53, 7.495, 12.228], [9.827, 3.094, 15.259], [8.96, 6.69, 16.958]]}, "structure_after_r2SCAN": {"cell_angstrom": [10.5, 10.5, 30.0], "elements": "O Si O Si O O O Si Si Si Si O O O O O O O Si O O O O O O O O Si Si O O O Si Si Si Si O O O O O Si O Si Si O O Si O O O Si Si Si O O Si O O O O O O O O O O Si Si O O Si O O O Hf Hf O O O O Hf Hf O O Hf O O O Hf Hf O Hf O O O O O O Hf Hf Hf O Hf Hf O O O O O O O O O Hf Hf Hf O O O O Hf Hf O O O Hf O O Hf O Hf Hf O Hf O O O O Hf O O O O O Sn O O O O Sn O O O O Ce Sn Ce O O O Sn O Ce O Ce O O", "tags": "000111001000100001110011001000101100001100001110000111111100111110111110122111221122221221111121112222111211111111122221222222111121212122122222111111111111111111111111", "positions_angstrom": [[5.39, 8.342, 6.015], [2.246, 3.444, 6.099], [2.34, 6.485, 8.083], [2.133, 8.873, 11.826], [8.998, 5.517, 10.693], [5.629, 9.618, 14.024], [1.194, 2.421, 5.381], [0.856, 8.887, 6.597], [7.587, 4.874, 10.207], [4.861, 2.137, 6.714], [2.404, 6.354, 6.454], [0.125, 1.775, 7.706], [7.737, 0.116, 10.432], [1.341, 10.381, 6.16], [5.27, 7.155, 8.331], [6.27, 3.005, 6.725], [5.158, 4.375, 8.574], [3.192, 3.712, 10.15], [0.888, 1.33, 11.496], [6.764, 7.594, 12.705], [3.773, 2.955, 5.806], [7.704, 4.504, 8.609], [8.182, 9.715, 12.811], [3.323, 2.856, 17.512], [3.962, 6.274, 6.085], [1.108, 8.76, 8.195], [2.348, 8.123, 10.376], [6.443, 4.4, 7.578], [5.823, 9.786, 6.629], [7.312, 9.922, 6.04], [7.559, 8.193, 9.272], [1.628, 7.661, 5.859], [5.644, 6.962, 11.607], [6.259, 2.739, 11.815], [0.986, 2.712, 8.686], [5.941, 8.342, 9.186], [6.418, 5.698, 6.586], [5.719, 9.681, 8.257], [3.489, 8.86, 12.71], [1.61, 10.399, 11.711], [4.353, 1.982, 8.265], [0.433, 1.247, 6.203], [5.031, 0.62, 6.155], [8.786, 10.09, 6.593], [8.236, 0.577, 11.882], [5.334, 8.281, 10.671], [1.003, 8.017, 12.635], [1.553, 7.498, 9.097], [9.752, 8.802, 6.33], [9.444, 0.815, 5.741], [1.853, 4.984, 5.764], [4.121, 8.896, 14.21], [0.052, 5.16, 10.314], [7.013, 8.925, 13.634], [9.739, 1.214, 11.845], [1.368, 2.502, 12.496], [9.033, 9.463, 15.908], [5.388, 2.365, 10.502], [0.121, 3.906, 9.334], [8.699, 10.322, 8.208], [9.676, 8.89, 10.535], [6.506, 5.966, 10.648], [4.382, 7.467, 14.88], [0.361, 6.582, 9.631], [1.246, 1.722, 9.953], [2.088, 3.343, 7.698], [0.756, 5.127, 11.756], [8.517, 9.482, 9.572], [4.482, 3.121, 9.394], [7.478, 3.594, 11.161], [7.008, 1.452, 12.459], [5.295, 6.881, 6.729], [7.987, 8.427, 14.904], [7.888, 0.229, 24.679], [7.56, 8.979, 22.865], [5.327, 5.485, 20.406], [7.898, 2.178, 15.671], [1.326, 7.023, 20.988], [10.328, 0.234, 24.628], [5.031, 8.985, 22.669], [1.497, 5.313, 18.996], [2.315, 3.402, 19.116], [1.197, 3.729, 23.154], [2.637, 3.728, 24.68], [5.078, 7.234, 24.627], [9.033, 5.479, 24.254], [3.104, 4.302, 14.184], [7.888, 3.729, 24.683], [2.31, 1.979, 22.866], [10.162, 2.029, 20.55], [7.974, 7.21, 18.45], [3.928, 3.969, 20.226], [7.586, 3.488, 19.062], [6.862, 5.449, 19.069], [2.638, 0.228, 24.68], [0.874, 1.928, 18.964], [8.481, 1.453, 19.524], [5.17, 10.113, 18.542], [7.56, 1.98, 22.867], [3.782, 5.478, 24.255], [3.783, 8.978, 24.254], [6.447, 3.73, 23.155], [5.217, 3.474, 12.795], [10.554, 5.454, 20.541], [7.211, 0.093, 18.612], [2.31, 8.979, 22.866], [4.255, 6.676, 19.027], [3.204, 8.998, 20.082], [5.758, 2.476, 15.424], [1.096, 3.591, 21.008], [0.775, 0.338, 21.013], [6.368, 3.705, 20.982], [7.969, 3.453, 17.174], [9.324, 6.696, 19.728], [4.995, 2.131, 20.605], [1.196, 0.229, 23.155], [9.034, 1.98, 24.256], [10.328, 3.734, 24.624], [10.282, 1.986, 22.67], [1.078, 8.837, 18.503], [7.888, 7.229, 24.68], [1.197, 7.229, 23.152], [9.033, 8.979, 24.255], [2.637, 7.228, 24.678], [10.281, 8.988, 22.668], [10.281, 5.488, 22.669], [5.226, 9.013, 20.409], [3.295, 1.469, 19.886], [9.219, 3.881, 20.153], [2.249, 7.323, 19.235], [2.31, 5.478, 22.866], [1.928, 0.037, 19.434], [6.447, 7.229, 23.154], [6.024, 0.302, 20.969], [6.446, 0.228, 23.154], [6.01, 2.127, 18.868], [7.56, 5.478, 22.868], [10.328, 7.234, 24.625], [5.946, 7.236, 21.099], [3.782, 1.978, 24.256], [5.032, 1.985, 22.672], [5.078, 3.733, 24.627], [5.078, 0.231, 24.626], [5.031, 5.488, 22.67], [9.26, 6.112, 13.845], [5.043, 4.19, 14.785], [8.545, 9.257, 17.448], [8.206, 3.217, 13.955], [4.627, 4.919, 16.57], [10.548, 8.934, 15.623], [7.837, 6.304, 15.408], [2.46, 0.277, 17.444], [7.07, 8.747, 19.448], [6.513, 5.43, 14.349], [6.5, 7.204, 16.854], [3.006, 4.409, 12.173], [4.568, 6.815, 16.803], [4.546, 1.25, 17.053], [3.203, 9.815, 15.177], [8.832, 0.404, 15.272], [2.715, 7.512, 17.101], [1.778, 9.184, 16.515], [4.357, 6.195, 12.116], [10.182, 3.664, 13.858], [6.806, 0.738, 16.804], [9.581, 7.436, 12.227], [10.081, 2.818, 15.556], [9.031, 6.417, 16.9]]}, "run_times": ["melt and quench of 2 cells with the learned potential PET-MAD, 64 runs (168 atoms): 2,200 to 5,643 s each on 4 vCPUs (AMD EPYC, Intel Xeon).", "r²SCAN relaxation, 127 runs (168 atoms): 482 to 7,716 s each on 16 vCPUs (AMD EPYC, Intel Xeon).", "HSE06 single point, 4 runs (168 atoms): 494 to 1,278 s each on 16 vCPUs (AMD EPYC, Intel Xeon)."]}